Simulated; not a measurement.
{"formula": "La2AgP2O", "space_group": "C2/m", "property": "point defect", "of": {"defect": "O vacancy"}, "method": {"name": "r²SCAN supercell at one k-point, searched from several starting structures in PBEsol, corrected for its size, and set against HSE06's band edges", "program": "VASP 6.6.1, with our DFT code for the band edges and the permittivity, and pydefect 0.10.1 for the correction", "known_error": "Seven anion vacancies' levels were 0.6 eV from measured ones on average; formation energies were 0.5 eV off for Schottky and Frenkel pairs, nearly all in halides, and a like calculation of neutral oxygen vacancies was 0.8 eV off."}, "notes": ["O₂ is taken as no richer than at 1000 K and 1 bar, and all else is at 0 K.", "The remaining notes are on the crystal's structure and ground state.", "r²SCAN puts Cu's and Ag's filled d levels too high, so such a compound's gap is typically 0.6 to 1.1 eV too narrow, and can close."], "caution": "Some of these results are doubtful; see the notes after them.", "structure": {"cell": {"a": 15.312, "b": 4.34, "c": 10.157, "beta": 131.01}, "sites": [["La", "4i", 0.1339, 0, 0.3119], ["La", "4i", 0.1726, 0, 0.7307], ["Ag", "4i", 0.4109, 0, 0.1223], ["P", "4i", 0.1517, 0, 0.0312], ["P", "4i", 0.454, 0, 0.55], ["O", "4i", 0.278, 0, 0.6286]], "relaxed_in": "r²SCAN", "starting_structure": "a calculated one, made by putting other elements into a structure from the Materials Project or the Crystallography Open Database and relaxing it with the learned potential PET-OMat"}, "values": {"host_band_gap_eV": 0.58, "stable_charges": [1, 0], "further_charges_may_be_stable": true, "transition_levels": [{"charges": "+1/0", "above_valence_band_eV": null, "below_conduction_band_eV": null}], "formation_energy_with_fermi_level_at_valence_band_top_eV": {"+2": 1.64, "+1": 1.64, "0": null}, "formation_energy_with_fermi_level_in_mid_gap_eV": 1.93, "growth_for_these_energies": {"favours_the_defect": "most", "chemical_potentials_from_elements_at_0_K_eV": {"O": -4.04}, "in_equilibrium_with": ["the phases into which the crystal would decompose, in its place", "solid LaP from the Materials Project", "solid LaPO₄ from the Materials Project"]}, "unpaired_electrons": {"+1": 1}}, "ground_state": {"method": "r²SCAN", "program": "our DFT code", "energy_above_hull_meV_per_atom": 6, "magnetic_order": "none"}, "notes_on_the_results": {"notes": ["Charges from +2 to −2 were calculated, in a supercell of 48 atoms whose images lie 10.0 Å apart. There, at one mean-value k-point, away from Γ, VASP relaxed ten defect structures with PBEsol, and then, with r²SCAN, the best at each charge that the defect held. A relaxation stops, often at its first step in the second functional, once it is predicted to gain under 4 meV more in the first or 8 meV in the second, and that gain is counted. One that runs out of steps may have up to 50 meV left. The size correction (after Kumagai and Oba) uses a static permittivity of 23 to 30 by axis, from our DFT code's perturbation theory with r²SCAN. That functional gives this crystal a direct gap of only 0.41 eV, so the permittivity is a rough one, from a coarse k-mesh that avoids the points of high symmetry.", "Aligned by the mean electrostatic potential, HSE06's valence-band top lies 0.21 eV below r²SCAN's, and its conduction-band bottom 0.01 eV above r²SCAN's, whose gap is 0.35 eV with the supercell's settings. Unless it is said below, a deep level stays put while those edges move, so its depth changes by that edge's shift.", "The level (+1/0) isn't given: a further electron may well be held like the one before it, but this method can't show how deeply. It isn't known whether the defect can turn negative.", "At a charge of +1, with one unpaired electron and 73% of the atoms' spin on four La, its 4 nearest La (at first 2.42 Å away) move about 0.15 Å outwards.", "These energies put the crystal 6 meV per atom above its competing phases of other formulas, which is within the functional's error, so it is taken as level with them, which narrows the chemical potentials' range or fixes them.", "Much of the conduction-band bottom lies on La, whose 4f levels r²SCAN misplaces, so the defect's levels are less sure than usual.", "These further numbers aren't settled. By r²SCAN's own states, at +2, +1 and 0, (+1/0) lies 0.20 eV inside the conduction band. A carrier in a wide orbital is counted from its band edge there, and moves with it from r²SCAN to HSE06. The energy of so spread an electron depends on the cell. At its one k-point, the perfect crystal's lowest empty level lies 0.36 eV above the conduction-band bottom.", "These numbers aren't settled, and are only for information. With the Fermi level at the valence-band top, the formation energy came out at 2.21 eV or less at a charge of 0. A bound isn't a run's energy, but that of the next charge with a weakly bound carrier added."]}, "run_times": {"this_property": ["Our DFT code, r²SCAN single point (12 atoms, 40 k-points): 7 s on 4 vCPUs (Intel Xeon).", "Our DFT code, HSE06 single point with band energies (12 atoms, 72 k-points, bands at 3 k-points): 4.6 min on 16 vCPUs (Intel Xeon).", "Our DFT code, HSE06 single point (12 atoms, 72 k-points): 2.4 min on 16 vCPUs (Intel Xeon).", "Our DFT code, r²SCAN single point with band energies (12 atoms, 81 k-points, bands at 4 k-points): 13 s on 4 vCPUs (Intel Xeon).", "Our DFT code, r²SCAN DFPT permittivity and Born charges with their ground state (12 atoms, 45 k-points): 2.1 min on 16 vCPUs (Intel Xeon).", "Our DFT code, r²SCAN DFPT Γ-point phonons with their ground state (12 atoms, 45 k-points): 9.3 min on 16 vCPUs (Intel Xeon).", "pydefect, finite-size charge corrections, 10 runs: 2 to 3 s each on 4 vCPUs (AMD EPYC), summing to 23 s.", "Its runs, timed or not, include those on the perfect crystal, and any on an element, but not those behind its hull of competing phases."]}}